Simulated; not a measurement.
{"formula": "BiRhO3", "space_group": "Pnma", "property": "surface energy and band edges", "of": {"face": "(0 1 0)", "termination": "half a plane of BiO, with O at 1.61 Å beneath it as cut"}, "method": {"name": "r²SCAN on a slab, with HSE06 for the band edges that are marked so", "program": "dft", "known_error": "In our tests on ten faces, ionisation energies were on average 0.4 eV off in HSE06 and 0.8 in r²SCAN, and up to 1.1 and 1.7 too low (MgO), and seven faces' affinities 0.3 and 0.4 eV off on average, and up to 0.9 and 1.2; the surface energy is untested."}, "notes": ["The band edges are the crystal's own, and leave out the face's states in the gap.", "The cut leaves half of one plane on each side, and a face that ends in a whole plane can have very different values.", "The cut breaks 19.1 Bi–O (2.33 to 2.59 Å) and 6.4 Rh–O (2.05 Å) bonds per nm², besides 6.4 Bi–O (2.74 Å) contacts, for the two new faces together.", "The slab is bare and stoichiometric. A learned potential (PET-OMat) chose its cut and starting positions, from which r²SCAN relaxed it, with its middle held. A reconstruction may have been missed.", "The remaining notes are on the crystal's structure and ground state.", "A real form can lie above another if it is made at high pressure or temperature. DFT can also misrank two forms, as r²SCAN puts rutile above anatase, and hcp Co above bcc."], "caution": "Some of these results are doubtful; see the notes after them.", "values": {"surface_energy_J_per_m2": 1.46, "ionisation_energy_eV": 4.45, "electron_affinity_eV": 3.81, "ionisation_energy_hse06_eV": 4.82, "electron_affinity_hse06_eV": 3.11, "gap_at_face_eV": 0.1, "empty_surface_states_below_conduction_bottom_eV": 0.54, "tensile_surface_stress_averaged_over_directions_N_per_m": 1.9, "outer_atoms_move_out_from_slab_middle_A": {"Bi": -0.28, "O": -0.09}}, "structure": {"cell": {"a": 5.853, "b": 7.756, "c": 5.361}, "sites": [["Bi", "4c", 0.0632, 0.25, 0.4846], ["Rh", "4a", 0, 0, 0], ["O", "4c", 0.4589, 0.25, 0.618], ["O", "8d", 0.1865, 0.5428, 0.6723]], "relaxed_in": "r²SCAN", "starting_structure": "a calculated one from the Materials Project", "slab": {"atoms": 60, "thickness_A": 23.3, "surface_cell": {"a": 5.36, "b": 5.85, "gamma": 90.0}}}, "ground_state": {"method": "r²SCAN", "program": "dft", "energy_above_hull_meV_per_atom": 26, "magnetic_order": "none"}, "notes_on_the_results": {"notes": ["The band edges in HSE06 rest on its gap for the crystal, of 1.71 eV. In our tests on eight semiconductors of Ru or Ir, HSE06's gaps were 0.3 eV wider than measured on average, and r²SCAN's were the nearer in six.", "HSE06 changes the step in potential across the face by 0.4 eV, far more than usual, so its band edges are less sure.", "The values leave out spin–orbit coupling, which takes the crystal's gap from 0.64 to 0.61 eV, and can move both band edges.", "Another cut of this face, which the learned potential puts about as low or lower, wasn't calculated to the end or failed a check.", "The remaining notes are on the crystal's structure and ground state.", "Another structure of this formula, one built by analogy with a form of CaRhO₃, in space group Cmcm, lies 25 meV per atom below the crystal.", "In our tests on compounds of Rh, Ir, Pd, Pt or Au with oxygen or a halogen, so narrow a gap in r²SCAN was typically 45 to 65% narrower than HSE06's, which may itself be too wide."]}, "run_times": {"this_property": ["The learned potential PET-OMat, first guess at the structure, which DFT may not use (20 atoms): 10 s on 4 vCPUs (AMD EPYC).", "The learned potential PET-OMat, screening and relaxations of candidate slabs, 4 runs: from 79 s (at most 128 atoms, 1 face) to 7.4 min (at most 128 atoms, 12 faces) on 16 vCPUs, summing to 15 min.", "r²SCAN relaxation in a fixed cell, 6 runs (cell with vacuum): from 26 s (40 atoms, 15 k-points, 8 steps) to 2.1 min (100 atoms, 12 k-points, 8 steps) on 16 vCPUs, summing to 6.6 min.", "r²SCAN single point, 10 runs: from 16 s (60 atoms, 6 k-points, cell with vacuum) to 2.4 min (60 atoms, 110 k-points, cell with vacuum) on 16 vCPUs, summing to 9.7 min.", "r²SCAN single point, 5 runs: from 14 s (20 atoms, 120 k-points) to 43 s (40 atoms, 9 k-points, cell with vacuum) on 4 vCPUs (Intel Xeon), summing to 2.4 min.", "r²SCAN single point with band energies, 3 runs (cell with vacuum): from 64 s (60 atoms, 24 k-points, bands at 22 k-points) to 3.2 min (100 atoms, 15 k-points, bands at 18 k-points) on 16 vCPUs, summing to 5.6 min.", "r²SCAN single point with band energies, 2 runs (20 atoms, bands at 1 k-point): 13 s (64 k-points) and 13 s (90 k-points) on 4 vCPUs (Intel Xeon).", "HSE06 single point with band energies (20 atoms, 64 k-points, bands at 4 k-points): 62 s on 16 vCPUs (AMD EPYC).", "HSE06 single point, 3 runs (cell with vacuum): from 46 s to 3.6 min (both of those: 40 atoms, 9 k-points) on 16 vCPUs, summing to 7.9 min.", "Together these used 12 vCPU-hours.", "These runs were for 4 cuts of its faces together."]}}